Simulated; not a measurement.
{"formula": "Pu2ClF4", "space_group": "R-3m", "property": "magnetic ordering temperature, exchange couplings and magnons", "method": {"name": "r²SCAN linear response, with a classical Monte Carlo", "program": "The DFT code and UppASD 6.0.2", "known_error": "Our tests had too few crystals with such spins to give its error, but a weak ferromagnet's temperature can be over ten times too high."}, "notes": ["These values belong to the calculated collinear order, which may well not be the real one, and another order would have others.", "The spins are turned slightly, with all the electrons free to relax, and the energy is mapped on E = −Σ J e·e over pairs of unit vectors, so a positive J favours parallel spins.", "The response is on a k-mesh of 800 points, with 82 empty bands and a smearing of 0.1 eV.", "The response leaves out the U with which the crystal was relaxed.", "The Curie–Weiss temperature is much rougher than an ordering temperature, and can have the wrong sign where couplings compete.", "The remaining notes are on the crystal's structure and ground state.", "The ground state's moments on plutonium are the spins alone, without the orbital moments that spin–orbit coupling brings. The real moments on plutonium, and their order, may be quite different, and in many such metals they vanish.", "r²SCAN+U can choose the wrong magnetic order, or give one to a crystal that really has none."], "caution": "Some of these results are doubtful; see the notes after them.", "structure": {"cell": {"a": 4.163, "c": 23.161}, "sites": [["Pu", "6c", 0, 0, 0.2405], ["Cl", "3a", 0, 0, 0], ["F", "6c", 0, 0, 0.1364], ["F", "6c", 0, 0, 0.4206]], "relaxed_in": "r²SCAN+U (U = 1 eV on Pu)", "starting_structure": "a calculated one from the Alexandria database"}, "values": {"curie_temperature_K": null}, "ground_state": {"method": "r²SCAN+U", "program": "dft", "energy_above_hull_meV_per_atom": 0, "magnetic_order": "ferromagnetic", "kind_of_order_is_decided_in_this_method": false}, "notes_on_the_results": {"notes": ["Because of the f moments of Pu, none of the figures below is given as a value.", "An oxide or a halide without a gap is often a false metal, whose couplings can be far from the real crystal's.", "In this calculation it is a metal. Its spins are Pu 5.50 μB, with what they induce around them. Spin–orbit coupling is left out, and the functional describes the f moments of Pu badly, so what follows may be far from the truth.", "The chief couplings in meV, each with the first atom's number of such neighbours: Pu–Pu +0.23 (6 at 4.16 Å), +7.09 (1 at 4.18 Å), −0.04 (2 at 4.18 Å), −0.32 (3 at 4.93 Å), +1.50 (1 at 6.45 Å), +0.46 (2 at 6.45 Å).", "All of one atom's couplings add up to: Pu +10.2 meV. The model fades them out between 7 and 14 Å, and each sum is of the faded ones, though the chief couplings are given whole. Pairs that the crystal's symmetry relates have different couplings in this order, which no Heisenberg model on a rigid lattice would give. One cause may be that the order strains the cell, so that the pairs' lengths differ from those listed by up to 0.09 Å. The couplings are therefore averaged for all but the magnons, and then add up to: Pu +10.2 meV.", "In the model this order is stable against every small turn, so no spiral, canting or other order lies lower.", "In a classical Monte Carlo (UppASD) it orders at 28 K, against 39 K in mean field. The Curie–Weiss temperature is +39 K.", "Magnons, by UppASD's linear spin-wave theory without anisotropy: their band is 7.5 meV wide, and the stiffness D of ħω = Dq² is 8.4 meV Å², the geometric mean of three principal values that run from 5.2 to 15. That is an exchange stiffness A of 0.32 pJ/m. The higher magnons would be broadened by the electrons' spin flips.", "The remaining notes are on the crystal's structure and ground state.", "The lowest calculated mixture of competing phases rests on the fitted energy of Pu, with which that metal's compounds can be off by 1 eV for each of its atoms. Alloys and other metal-rich compounds of Pu are left out in r²SCAN+U, and one of them might lower the mixture.", "The magnetic order is undecided, since the lowest states are too close to rank with confidence.", "In its magnetic order, a distortion strains the crystal by up to 0.9% and shifts atoms by up to 0.05 Å, which is averaged out in the structure that is given.", "The crystal comes out as a metal with its U, which suits insulators: a U favours moments, and an order of charges or orbitals that would open a gap can be missed."]}, "run_times": {"this_property": ["r²SCAN single point (7 atoms, 144 k-points, spin-polarised, light settings): 35 s on 4 vCPUs (Intel Xeon).", "r²SCAN single point with exchange couplings (7 atoms, 800 k-points, spin-polarised): 27 min on 16 vCPUs (Intel Xeon).", "UppASD, classical Heisenberg Monte Carlo temperature scan with the model's ground state and spin waves (2 spins and 196 couplings per cell, supercells of some thousands of spins): 31 s on 16 vCPUs (AMD EPYC).", "Together these used 7.3 vCPU-hours."]}}